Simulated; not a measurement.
{"step": "SiH2I2* → SiHI2* + H*", "covered_by": "N(CH3)2*, 6 in the cell, or 3.9 a nm²", "face": "NbSi₂(10-12)", "about": "Part of a network of reactions for the thermal atomic layer deposition of NbSi2 on itself. The slab was cut from the crystal at rev-vdW-DF2's lattice (a = 4.810, c = 6.607 Å), and is 7.6 Å thick, with its lowest 52% of atoms held and Si outermost. In rev-vdW-DF2 it had the lowest surface energy, by only 1 to 3%, of 24 endings of 6 low-index faces that aren't polar, each in its smallest cell, at chemical potentials midway between those of the film's equilibria with its two neighbouring solids. In rev-vdW-DF2's tests of this slab with Cl, CO and an adatom, a finer k-mesh than the energies' moved an energy of adsorption by up to 0.006 eV (0.5%), a wider cell (where the site was the same) by 0.01 eV (1.0%), and more held layers by 0.03 eV (2.5%), where the percentages are of those energies' mean size.", "method": "Plane-wave PAW DFT in our DFT code. rev-vdW-DF2 made the structures and vibrations, from starts that learned potentials proposed, and r²SCAN+rVV10, optB88-vdW and RPBE are single points on those structures. optB88-vdW is close kin to rev-vdW-DF2, so their agreement shows little. RPBE has no dispersion, so it binds large fragments too weakly, to the slab and to each other. A star marks what is adsorbed. Energies are electronic, with no zero-point energy unless they say so. PET-MAD ran with D3 dispersion. The slab is Nb27Si60, with its lowest 45 atoms held, in a cell of 1.53 nm² by 27.5 Å, with a dipole correction. Its k-mesh is 2×2 shifted for structures and 3×3 shifted for energies, which are extrapolated from a Gaussian smearing of 0.2 eV. Each energy had a search for lower electronic states. rev-vdW-DF2's also tested for a magnet, and the other methods have spin only where it found one. In a bond or a structure the slab's atoms are marked (s) and the layer's (l), and z is from the slab's highest atom under the layer alone. Atoms count as bonded within 1.22 times the sum of their covalent radii plus 0.1 Å, and hollows of different stacking aren't told apart. Wavenumbers are with the slab held still, so by the reduced mass the stretch of a bond to one of its atoms is too low, by up to about half where that atom is much the lighter. The layer is held still too, so the stretch of a heavy atom's bond to one of its light atoms can be several times too low. The layer's copies are spectators, and whatever the equation names is added to them. Every structure has that same count, which stay whole on the slab but are arranged anew, and its energy is taken against the layer alone, as its own search arranged it, which needn't be the lowest way. What is added can squeeze the spectators into the rest of a small cell, which can cost more than on a wide face at this coverage. Only a metal atom that is added, bare or in a complex, may bond to spectators, and not if one of its ligands is their like. Any other bond to one counts as another species, and so as another step. Whether such a layer would form, or last at a process's temperature, isn't tested here. Each reactant and product is at its lowest found, in a cell of its own with the whole layer. But SiH2I2* was sought by landing the free molecule, so a lower form may lie behind a barrier. A path may pass through such a form, and the values still count from the given one.", "the_layer_alone_in_rev-vdW-DF2": {"copies_by_their_bonds": {"N to 1 Nb and 1 Si": 3, "N to 1 Si": 3}}, "search": "The learned potential PET-MAD began 18 scans and 40 guesses with the bonds half made, tried tops in 96 further arrangements of the spectators, and refined the lowest. DFT tried 2 of its lowest paths, and a lower one may exist. Moves between sites, of the spectators too, are taken to be faster than the step.", "known_errors": ["Against 15 barriers of small molecules on Ru, Rh, Ir and NiAl, derived from measurements (three are those of functionals that match molecular beams, one of them RPBE), the mean absolute error was 0.41 eV (46% of the mean size) in rev-vdW-DF2, 0.50 (55%) in r²SCAN+rVV10, 0.35 (39%) in optB88-vdW and 0.16 (18%) in RPBE. On average rev-vdW-DF2 put the 7 from the gas 0.56 eV (77%) too low, the 5 splittings on the surface 0.29 eV (31%) too low and the 3 recombinations 0.28 eV (22%) too high. In rev-vdW-DF2, 29 differences between them of over 0.2 eV (0.87 on average) were 58% off, and 86% had the right sign. So rev-vdW-DF2 missed our pass mark (0.2 eV and 25%, with differences under 50% off and 85% right in sign). RPBE met it. Trends between faces are barely tested. No measured case had a halogen, a precursor or a large ligand, or was on Mo or a silicide.", "That check is of clean faces. Among spectators only two values were checked, water's binding among O on Ru and CO's barrier to burning among O on Rh (with 0.44 of a layer, against the measured 0.5), and the mean absolute error was 0.18 eV (20% of the mean size) in rev-vdW-DF2, 0.33 (37%) in r²SCAN+rVV10, 0.18 (21%) in optB88-vdW and 0.27 (30%) in RPBE. These are too few for a pass.", "A lower arrangement may exist. A fragment that is no step's reactant has seldom had such a start.", "It found one for 1 of the 2 that had none.", "In 14 random cases with no spin in the narrower cells, VASP's r²SCAN+rVV10 gave the saddles' heights over their two ends within 0.008 eV of this program's on average (1.0% of their mean size), and 0.04 eV at worst."], "outcome": "On the lowest proposed path DFT couldn't converge this step's saddle, so the barrier is only an estimate, which may be too high or too low. The top is no stationary point: DFT relaxed it with its reacting coordinates held where PET-MAD's path was highest, and with springs on any other bond within the adsorbate that was about to part. ", "reaction_energy_eV": {"covered": {"rev-vdW-DF2": -0.65, "r²SCAN+rVV10": -0.79, "optB88-vdW": -0.48, "RPBE": 0.6, "range": "1.39 eV, 221% of their mean size (0.31 eV without RPBE)", "signs": "differ, but only by RPBE's"}, "clean": {"rev-vdW-DF2": -0.19, "r²SCAN+rVV10": -0.16, "optB88-vdW": -0.18, "RPBE": -0.23}}, "in_rev-vdW-DF2": {"apart": {"SiH2I2*": "it lies clear of the slab", "H*": "H to 1 Nb and 1 Si", "SiHI2*": "I to 1 Nb and 1 Si; Si to 2 Nb and 1 Si; H to 2 Nb"}, "at_the_top": {"bonds_to_the_slab_Å": {"Si2–Si(s)": [2.33], "H3–Nb(s)": [2.01, 2.16]}, "own_bonds_Å": {"I1–Si2": 2.63, "Si2–H4": 1.48, "Si2–I5": 2.58}, "bader_charge_e": -0.92, "bader_charges_e": {"I1": -0.5, "Si2": 1.08, "H3": -0.43, "H4": -0.61, "I5": -0.46}, "work_function_eV": {"the_layer_alone": 3.46, "with_it": 3.82}, "wavenumbers_cm-1": "27 45 49 56 64 95 178 224 335 439 533 682 728 1107 2173", "to_the_nearest_spectators_Å": ["I5–H(l) 2.86", "I5–H(l) 3.03", "I5–C(l) 3.34"], "structure_Å": "I1 0.00 0.00 2.59; Si2 -0.81 -2.10 1.22; H3 -1.73 -3.17 -0.35; H4 -2.25 -1.74 1.17; I5 -0.94 -3.71 3.23; Si(s) 0.49 -1.94 -0.71; Nb(s) -3.35 -3.24 -1.78; Nb(s) -0.55 -4.43 -1.38; H(l) 1.82 -3.29 2.62; H(l) -3.10 -1.64 3.72; C(l) -0.56 -6.70 1.79"}}, "notes": ["On the clean face's lowest proposed path DFT found no saddle, as it only falls towards the products, so there is no top to compare.", "SiH2I2* is bound differently on the clean face (I to 2 Nb and 1 Si; Si to 1 Si; I to 1 Nb), so the two faces' values are of unlike states.", "In RPBE the reactant lies above the free molecule at this structure, so barriers and rates from that state mean little there."], "doubts": ["The barrier to getting through the layer from the gas has no estimate here, and may be what limits this step.", "Some of these results are doubtful; see the notes after them."], "notes_on_the_results": {"doubts": ["In rev-vdW-DF2 1 of 5 starts of SiH2I2* didn't stay as they were. The lowest of those became SiH2I* + I*, 0.64 eV above the given state, which may be short-lived.", "On PET-MAD 9 of 56 starts of SiH2I2* broke up, so it may split where it reaches the slab, as most of those starts put it in a ready hole in the layer. Its state is only the lowest that stayed whole.", "In rev-vdW-DF2 3 of 5 starts of SiH2I2* on the clean face didn't stay as they were. The lowest of those became SiHI* + H* + I*, 0.62 eV below the given state, which may be short-lived.", "On PET-MAD 29 of 112 starts of SiH2I2* on the clean face broke up, so it may split as it lands. Its state is only the lowest that stayed whole.", "SiHI2* is 0.46 eV higher in rev-vdW-DF2 in the lowest pose found with no bond past the usual limit.", "In rev-vdW-DF2 1 of 3 starts of SiHI2* didn't stay as they were. The lowest of those became SiI2* + H*, 0.30 eV above the given state, which may be short-lived.", "In rev-vdW-DF2 2 of 5 starts of SiHI2* on the clean face didn't stay as they were. The lowest of those became SiHI* + I*, 0.64 eV below the given state, which may be short-lived.", "The top, with the layer, moves an atom of the slab by about 1.49 Å, so it doesn't simply lie on the face as that was cut."]}, "run_times": ["a search for a fragment's layers with the learned potential PET-MAD (195 atoms): 8,173 s on 16 vCPUs (AMD EPYC).", "anneals by molecular dynamics, and relaxations with a learned potential, and not DFT (141 atoms): 118 s on one shared H100.", "relaxations with a learned potential, and not DFT (141 atoms): 2 s on one shared H100.", "rev-vdW-DF2 relaxation of a slab in our DFT code, 5 runs (141 atoms): 124 to 389 s each on 16 vCPUs (AMD EPYC).", "rev-vdW-DF2 single point on a slab in our DFT code, with a search for lower electronic states, 4 runs (141 to 146 atoms): 49 to 735 s each on 16 vCPUs (AMD EPYC, Intel Xeon).", "a search for a fragment's poses with the learned potential PET-MAD (92 atoms): 843 s on 16 vCPUs (AMD EPYC).", "a search for a step's saddles with the learned potential PET-MAD, 2 runs (92 to 146 atoms): 1,039 to 3,759 s each on 16 vCPUs (AMD EPYC).", "a search for a fragment's poses among spectators with the learned potential PET-MAD (146 atoms): 1,818 s on 16 vCPUs (Intel Xeon).", "rev-vdW-DF2 search for a saddle and its ends in our DFT code, with the learned potential PET-MAD choosing the steps (146 atoms): 3,177 s on 16 vCPUs (Intel Xeon).", "r²SCAN+rVV10 single point on a slab in our DFT code, with a search for lower electronic states, 2 runs (141 to 146 atoms): 255 to 321 s each on 16 vCPUs (AMD EPYC, Intel Xeon).", "optB88-vdW single point on a slab in our DFT code, with a search for lower electronic states, 2 runs (141 to 146 atoms): 79 to 167 s each on 16 vCPUs (AMD EPYC, Intel Xeon).", "RPBE single point on a slab in our DFT code, with a search for lower electronic states, 2 runs (141 to 146 atoms): 41 to 105 s each on 16 vCPUs (AMD EPYC, Intel Xeon).", "rev-vdW-DF2 force constants of an adsorbate by finite differences in our DFT code (146 atoms): 950 s on 16 vCPUs (Intel Xeon)."]}